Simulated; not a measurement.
{"conductor": "WC (WC type)", "boundary": "(21-31) twin boundary", "disorientation_deg": 53, "series": ["The resistance of grain boundaries in WC (WC type): twins by 180° about the boundary's normal", "The resistance of the (21-31) twin boundary in WC type conductors"], "method": "Landauer transmission at zero bias between two semi-infinite perfect crystals, from plane-wave PAW DFT in our DFT code, in r²SCAN, PBEsol, LAK (the meta-GGA of Lebeda, Aschebrock and Kümmel) and PBEsol+SOC (with spin–orbit coupling), all on one structure. The junction's potential comes from a slab of 152 atoms, with about 25 Å or more of each crystal, k-points that span 57 Å or more, Fermi–Dirac occupations at 300 K and no search for lower electronic states. Each crystal's potential comes from a bulk run of its own. The plane waves fade out smoothly around 390 eV in r²SCAN, 390 eV in PBEsol, 570 eV in LAK and 390 eV in PBEsol+SOC. The conductance per area, G, is averaged over the electrons' energies at 300 K, with the atoms at rest, and is summed over 1,780 inequivalent k-points in r²SCAN, which the program refined. With G₁ and G₂ the perfect crystals' ballistic conductances, the specific resistance is 1/G − (1/G₁ + 1/G₂)/2, a formula that takes the arriving electrons' directions to be randomised. 1 fΩ m² is 10⁻¹⁵ Ω m². In r²SCAN, PBEsol, LAK and PBEsol+SOC we left out the program's second self-consistent run, at 300 K and on refined k-points.", "structure_found_by": "The clean boundary is flat, ordered and at 0 K. 1,321 trials on interatomic potentials, ranked by the learned potential PET-MAD, proposed its forms, at the crystal's own composition. r²SCAN relaxed the best in a periodic bicrystal, whose boundaries are about 13 Å apart, and this is the lowest that ended soundly, or the simplest that ties with it. It was then set between two perfect crystals at r²SCAN's lattice, which were held at the offset of that bicrystal's grains, and r²SCAN relaxed the 18 Å between them again, in a slab with about 7 Å or more of each.", "tests": "On 15 ordered grain boundaries in 11 conductors, 25 Å of each crystal in the slab changed the resistance by at most 0.5%. Relaxing a region about 10 Å thicker around each of those boundaries changed its resistance by at most 2%. As a second code, SIESTA with TBtrans repeated 200 of our smaller ordered boundaries in PBEsol, on the same structures and by the same formula. Of those, 95 had a guest, and 183 were drawn at random. It gave no result on 2 more. Our DFT code's whole resistance differed from SIESTA's by a median 1.3%, and by at most 20%.", "lab_check": "We found no usable measurement of the resistance of a boundary or fault in such a compound. On elemental metals' clean boundaries this method missed its lab check, as in earlier studies, since real polycrystals resisted up to several times as much.", "results": {"r²SCAN": {"specific_resistance_fOhm_m2": 11.6, "conductance_per_fOhm_m2": 0.06564, "perfect_crystal's_ballistic_conductance_per_fOhm_m2": 0.273, "percent_of_channels_reflected": 75.9, "program's_estimate_of_the_k_sum's_error_in_the_conductance_percent": 0.8}, "PBEsol": {"specific_resistance_fOhm_m2": 9.66, "conductance_per_fOhm_m2": 0.0773, "perfect_crystal's_ballistic_conductance_per_fOhm_m2": 0.305, "percent_of_channels_reflected": 74.7, "program's_estimate_of_the_k_sum's_error_in_the_conductance_percent": 0.8}, "LAK": {"specific_resistance_fOhm_m2": 15.2, "conductance_per_fOhm_m2": 0.04971, "perfect_crystal's_ballistic_conductance_per_fOhm_m2": 0.205, "percent_of_channels_reflected": 75.8, "program's_estimate_of_the_k_sum's_error_in_the_conductance_percent": 0.8}, "PBEsol+SOC": {"specific_resistance_fOhm_m2": 10.5, "conductance_per_fOhm_m2": 0.07068, "perfect_crystal's_ballistic_conductance_per_fOhm_m2": 0.276, "percent_of_channels_reflected": 74.4, "program's_estimate_of_the_k_sum's_error_in_the_conductance_percent": 0.8}}, "range_across_methods_as_percent_of_their_mean": 47.6, "resistivity_that_one_such_boundary_across_a_line_every_10_nm_would_add_uOhm_cm": {"r²SCAN": 116, "PBEsol": 96.6, "LAK": 152, "PBEsol+SOC": 105}, "copper_calculated_likewise": {"boundary": "Σ5 (210)[001] symmetric tilt boundary", "specific_resistance_fOhm_m2": {"r²SCAN": 0.142, "PBEsol": 0.14, "LAK": 0.146}, "this_boundary's_over_that": {"r²SCAN": 82, "PBEsol": 69, "LAK": 100}}, "the_boundary": {"about": "In r²SCAN, for the clean boundary in the periodic bicrystal. A bond joins unlike atoms within 2.75 Å. An atom is disturbed if its neighbours lie, as a root mean square, over a tenth of the shortest bond from their places in either grain.", "lattice_constants_A": [2.913, 2.913, 2.836], "energy_J_m2": 3.71, "excess_volume_A3_per_A2": 0.34, "repeat's_area_A2": 23.1, "the_boundary's_plane_is": "no mirror or glide plane", "disturbed_atoms_per_nm2": 52.1, "net_bonds_missing_per_nm2": 13.0, "shortest_distances_A": {"bicrystal": {"C–C": 2.57, "C–W": 2.03, "W–W": 2.74}, "bulk": {"C–C": 2.84, "C–W": 2.2, "W–W": 2.84}}}, "its_electrons": {"method": "r²SCAN", "percent_reflected_at_0.15_eV_below_the_Fermi_level_at_it_and_0.15_eV_above": [70, 77, 77], "least_and_most_Bader_charge_e": {"between_the_crystals": {"C": [-1.5, -1.36], "W": [1.22, 1.57]}, "in_the_lower_crystal": {"C": -1.49, "W": 1.49}}}, "structure": {"repeat_in_the_plane_A": [[4.0651, 0.0, 0.0], [1.1523, 5.6714, 0.0]], "lower_crystal": {"fills_the_heights_below_A": 3.488, "vectors_A": [[4.0651, 0.0, 0.0], [1.1523, 5.6714, 0.0], [2.0869, 1.8198, 0.9037]], "atoms_A": [["W", 4.146, 1.709, 4.919], ["C", 4.2, 3.155, 6.576]]}, "atoms_between_A": [["C", 3.156, 3.367, 3.863], ["W", 3.211, 5.561, 4.015], ["C", 1.177, 5.187, 4.768], ["W", 4.145, 1.71, 4.918], ["C", 2.114, 1.335, 5.671], ["W", 2.166, 3.529, 5.82], ["C", 4.2, 3.157, 6.569], ["W", 4.256, 5.35, 6.729], ["C", 2.218, 4.978, 7.482], ["W", 1.126, 1.498, 7.627], ["C", 3.16, 1.121, 8.388], ["W", 3.203, 3.319, 8.516], ["C", 1.191, 2.942, 9.248], ["W", 1.238, 5.145, 9.464], ["C", 3.246, 4.778, 10.219], ["W", 2.175, 1.281, 10.36], ["W", 4.246, 3.094, 11.149], ["C", 0.21, 0.92, 11.157], ["C", 2.186, 2.752, 11.822], ["W", 2.271, 4.85, 12.196], ["C", 4.416, 4.218, 12.856], ["W", 1.115, 1.818, 13.384], ["C", 3.118, 2.0, 14.225], ["W", 4.15, 5.602, 14.323], ["C", 0.984, 0.244, 15.039], ["W", 2.106, 3.725, 15.199], ["C", 4.144, 4.136, 15.94], ["W", 4.095, 1.93, 16.111], ["C", 2.065, 2.315, 16.862], ["W", 2.003, 0.106, 17.017], ["C", 4.036, 0.488, 17.764], ["W", 1.072, 3.966, 17.913], ["C", 3.104, 4.339, 18.665], ["W", 3.049, 2.145, 18.818], ["C", 1.016, 2.52, 19.57], ["W", 0.962, 0.324, 19.721], ["C", 2.995, 0.698, 20.473], ["W", 4.094, 4.175, 20.623], ["C", 2.061, 4.549, 21.377], ["W", 2.007, 2.357, 21.527]], "upper_crystal": {"fills_the_heights_above_A": 21.902, "vectors_A": [[-4.0651, 0.0, 0.0], [-1.1523, -5.6714, 0.0], [-2.0869, -1.8198, 0.9037]], "atoms_A": [["W", 1.072, 3.962, 17.911], ["C", 1.017, 2.517, 19.568]]}}, "run_times": ["r²SCAN relaxation between two leads, in our DFT code (72 atoms): 162 s on 32 vCPUs (AMD EPYC 9755).", "r²SCAN transmission in our DFT code (152 atoms): 2,869 s on 32 vCPUs (AMD EPYC 9755).", "PBEsol transmission in our DFT code (152 atoms): 2,787 s on 32 vCPUs (AMD EPYC 9755).", "LAK transmission in our DFT code (152 atoms): 4,957 s on 32 vCPUs (AMD EPYC 9755).", "PBEsol+SOC transmission in our DFT code (152 atoms): 627 s on one H100."]}